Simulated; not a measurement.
{"title": "A matched pair for the selective deposition of HfO₂: Hf(NMe₂)₄, with pyridine as the inhibitor, on Pt(111) and on HfO₂", "precursor": "Hf(NMe₂)₄ [tetrakis(dimethylamido)hafnium]", "inhibitor": "pyridine", "co-reactant": "H₂O [water]", "series": ["Selective deposition: Hf(NMe₂)₄ [tetrakis(dimethylamido)hafnium], after pyridine, on two surfaces. The first is each member in turn, and the second is amorphous HfO₂ with 6.7 OH per nm²", "Selective deposition: Hf(NMe₂)₄ [tetrakis(dimethylamido)hafnium], after each inhibitor, on two surfaces. The first is bare Pt(111), and the second is amorphous HfO₂ with 6.7 OH per nm²"], "method": "Plane-wave PAW DFT, on periodic slabs. Learned potentials quenched any glass and proposed the poses and paths, and r²SCAN+rVV10 refined the lowest, so it gives the structures, bond lengths and charges. The other functionals' energies are single points on those structures, with hybrids only where the slab has a gap. A lower pose or path may exist, and only a few sorts of first reaction were searched. On a layer those were up to three sorts at what is left of the surface, and one attack on the inhibitor.", "known_errors": "Such calculations failed our test of whether they predict a measured selectivity. A kinetic rule, which we fixed beforehand, turned their energies into a call of growth on one surface, on the other, or with no selectivity. It was right for 22 of 50 published cases (44%), where always saying “no selectivity” is right for 25. Of the 25 selective cases it got 6 and had 3 backwards, and it called 9 of the other 25 selective. Where all the functionals agreed it was right for 19 of 38. On 24 further cases it got 11, as does that same guess. This tests the slabs, the energies and that rule together, and says nothing of any one energy's accuracy. The simpler comparisons of rates that are given here weren't tested themselves, and neither they nor the methods' agreement should be read as a forecast of whether or where a film grows. Each surface is one small, ideal patch, which is taken to stay as it is. A rate is that of the most reactive site that was found, however scarce, so a face with few such sites can seem as reactive as one with many. Steps, grain boundaries, dirt, later reactions, the precursor's decomposition in the gas and the growth of nuclei are left out, so a ratio of first steps' rates isn't a film's selectivity. This method's transition states missed our check against measurements: r²SCAN+rVV10 put 18 of 19, mostly of small molecules on silicon and metals, lower against the gas than experiments do, and was off by 0.38 eV on average (76% of their mean size, or 3.7 decades in a rate at 250 °C), and rev-vdW-DF2 by 0.30 eV (59%). A second check judged r²SCAN+rVV10's mean errors by pass marks that we fixed beforehand. Its measurements are mostly of small molecules, and its desorptions mostly of weakly bound ones, near 200 K. The 55 free-energy barriers to desorption from metals were 22% off, mostly too high, which passes, but is no better than guessing one value for all (rev-vdW-DF2 was 30% off, mostly too low, and misses). Without Au and Ag r²SCAN+rVV10's error is 32%, which would miss. The 31 on bare oxides and graphite were 18% off, which passes (rev-vdW-DF2 was 29% off, and misses). The 20 prefactors of desorption were 1.5 decades off, mostly too high, which only just passes, but is no better than guessing one value for all. The 16 free-energy barriers to a first reaction on metals were 26% off, mostly too low, which misses (rev-vdW-DF2 was 26% off, mostly too low, and misses). The 14 free-energy barriers to a layer's decomposition on metals were 51% off, mostly too high, which misses, and is no better than guessing one value for all (rev-vdW-DF2 was 50% off, and misses). The worst was four times too high, in a perfect layer that left its fragments no free site, and 3 more layers gave no value. The 10 chances that a precursor reacts at a collision were 4.2 decades off, too high in 8, which misses, and is no better than guessing one value for all (rev-vdW-DF2 was 4.0 decades off, too high in 8, and misses). About half of those references are our estimates from the dose that saturates a face, whereas the calculation is for its best site. The 12 chances that H₂ or CH₄ reacts at a collision with a metal were 1.6 decades off, too high in 12, which passes (rev-vdW-DF2 was 1.0 decades off, too high in 10, and passes). The 43 full layers' densities were 27% off, which misses. On metals the outcome was right for 42 of 43 molecules that react on heating, and 18 of 27 that leave whole, which misses. Another 5 of its slowest cases hadn't ended. No rate was checked for a precursor of Mo, Ru or Hf, on a native oxide, or for any precursor on a layer.", "definitions": "Energies are electronic ones, in eV, with no zero-point term. A binding energy, a top and a reaction energy count from the surface and the molecule apart, and are negative where they lie lower. A reaction's top is its highest saddle, or what stands in for one, and its products may lie higher still. Its barrier is that top above the whole molecule's bound state, as it's given. No barrier was searched between that state and the gas or a path's start, so the desorption barrier is taken as the binding's size. A reaction's values are those of the site where its path was followed, and its product may lie lower at another. A table of the fastest reaction's rates takes each method's own fastest at each temperature. But on a layer each reaction's way in from the gas was followed too, and gives the top where it's the harder step. A layer's loss counts from the intact layer, with any co-reactant apart. It's that of one of the better-held molecules, so a weaker one may go sooner, and the last ones later. A method that has no value for it is given r²SCAN+rVV10's in the fates. Those and the uptakes are a freshly dosed layer's, before any co-reactant. A star marks what is bound to the surface, and ·H a molecule or ligand that has taken up a hydrogen.", "rates": {"about": "Rates are by transition-state theory, from each named method's energies on r²SCAN+rVV10's structures, with a value for each temperature. The spread is the range of the methods' logarithms. rev-vdW-DF2 and optB88-vdW are close kin, so their agreement shows little. Gases are ideal, with their translation, rigid rotation, symmetry number and spin. Calculated vibrations are r²SCAN+rVV10's harmonic ones, of the whole molecule and of the surface's light atoms that it engages. A small imaginary one counts as real, and any under 50 cm⁻¹ is raised to that. Estimated vibrations come from a rule of ours, which turns a gas's rigid motions into soft vibrations and is fitted to calculated ones, so their prefactors are only typical ones. On 919 calculated states, most of them outside that fit, it misses the free energy's thermal part by 12% on average (about 13-fold in a rate at 280 °C), and by far more with bulky ligands, so it's shifted to match a like calculated state where there is one. For a bulky precursor that is bonded or reacting on an insulator's layer, that shift instead comes from fits of ours to how tightly its structure is held, made on about 4,000 calculated states. With each face left out in turn, they miss those states' thermal part by 5% on average (about threefold in a rate at 250 °C). They're less sure in the most crowded states, and at a top that is no saddle. On a conductor's layer the same fits are used, and are less sure, since they were made on insulators. They're corrected there by half of their mean miss on the clean face, for that precursor or else for others. Every site is taken to cover 0.2 nm², to match the calculated one, to ignore its neighbours and to trap each molecule that strikes it while it's empty. Desorption follows from that by detailed balance. “At once” marks a constant over kT/h, about 10¹³ s⁻¹, where this theory fails and no spread is given. A reaction's rate is how fast an unreacted site is converted for good, if that were its only reaction. A product can fall back until its by-product leaves, or until a further step uses it up, which is assumed to take a second. Only the time that a site spends unreacted is counted, so a rate can exceed that step's. A layer's group that leaves as a molecule counts as lost only once it's in the gas. An H atom that splits off an arriving molecule on a metal is assumed not to return. The rate includes the wait for a molecule, so it can't exceed the collisions, and methods that all reach that limit may still differ on the barrier. Tunnelling, other conformers and a weakly bound molecule's free gliding are left out, so the spread isn't the whole error. These are single steps on an ideal face, and not rates of growth.", "celsius": [150, 250, 350], "pressures_Pa": {"precursor": 10, "inhibitor": 100, "co-reactant": 100}}, "surfaces": {"Pt(111)": {"is": "bare Pt(111)", "work_function_eV": {"r²SCAN+rVV10": 5.82}}, "HfO₂": {"is": "amorphous HfO₂ with 6.7 OH per nm²", "note": "This is one patch of 1.2 nm² of one glass, whose sites differ from each other and from other patches'.", "slab's_band_edges_from_the_vacuum_eV": {"r²SCAN+rVV10": {"highest_filled": -5.69, "lowest_empty": -1.4}, "HSE06-D3(BJ)": {"highest_filled": -6.39, "lowest_empty": -1.07}}}}, "precursor_on_the_clean_surfaces": {"Pt(111)": {"cell": "1.07 nm², 64 atoms before the gas, 3×3 k-points and 570 eV", "doubts": ["Some of these results are doubtful; see the notes after them."], "whole_molecule": {"held_by": "4 bonds between its Hf and the face's Pt and 2 bonds between its N and the face's Pt", "shortest_distances_Å": {"its Hf to the face's Pt": 2.8, "its N to the face's Pt": 2.09}, "its_most_stretched_bond": "Hf–N, by 15%", "bader_charge_of_the_bound_molecule_e": 0.65, "binding_energy_eV": {"r²SCAN+rVV10": -4.27, "rev-vdW-DF2": -3.48, "optB88-vdW": -3.66, "spread": "0.79 eV (19%)"}, "vibrations": "calculated", "desorption": {"log10_rate_constant_per_second": {"r²SCAN+rVV10": [-26.0, -16.5, -10.0], "rev-vdW-DF2": [-16.6, -8.9, -3.7], "optB88-vdW": [-18.7, -10.6, -5.1], "spread": [9.4, 7.6, 6.3]}}}, "fastest_reaction_by_r²SCAN+rVV10_at_250_C": {"equation": "Hf(NMe₂)₄ → C₈H₂₃HfN₄* + H*, by C–H scission", "doubts": ["Some of these results are doubtful; see the notes after them."], "sort": "scission of one of its C–H bonds", "lengths_at_its_top_Å": {"C–H, parting": 1.72}, "bader_charge_of_the_gas's_atoms_at_its_end_e": 0.57, "barrier_eV": {"r²SCAN+rVV10": 0.75, "rev-vdW-DF2": 0.72, "optB88-vdW": 0.75, "spread": "0.03 eV (4%)"}, "reaction_energy_eV": {"r²SCAN+rVV10": -4.41, "rev-vdW-DF2": -3.47, "optB88-vdW": -3.49, "spread": "0.94 eV (21%)"}, "vibrations": "calculated", "notes_on_the_results": {"doubts": ["By r²SCAN+rVV10 at 250 °C its H could return within a second, so its rate holds only if that H is carried off.", "Its reaction energy is that of a lower form of the product, to which no way was calculated."]}}, "log10_rate_of_the_fastest_reaction_per_site_per_second": {"r²SCAN+rVV10": [4.1, 4.1, 4.0], "rev-vdW-DF2": [4.1, 4.1, 4.0], "optB88-vdW": [4.1, 4.1, 4.0], "spread": [0.0, 0.0, 0.0]}, "other_reactions": [{"equation": "Hf(NMe₂)₄ → Hf(NMe₂)₃* + NMe₂*", "doubts": ["Some of these results are doubtful; see the notes after them."], "r²SCAN+rVV10": {"reaction_energy_eV": -3.76}, "notes_on_the_results": {"doubts": ["At 250 °C its product mostly falls back.", "One of its bonds parts where no saddle was located, so its saddle is that of another stage.", "On its path the molecule comes near its periodic image, so the values include that contact.", "Its reaction energy is that of a lower form of the product, to which no way was calculated."]}}], "notes_on_the_results": {"doubts": ["The program warned of the electronic state or energy of the bound molecule (unconfirmed nonmagnetic state)."]}}, "HfO₂": {"cell": "1.19 nm², 105 atoms before the gas, 1×1 k-points and 540 eV", "doubts": ["Some of these results are doubtful; see the notes after them."], "whole_molecule": {"held_by": "1 bond between its Hf and the face's O, 1 bond between its N and the face's Hf and 1 hydrogen bond between its N and the face's H", "shortest_distances_Å": {"its Hf to the face's O": 2.13, "its N to the face's Hf": 2.33, "its N to the face's H": 1.88}, "its_most_stretched_bond": "Hf–N, by 11%", "bader_charge_of_the_bound_molecule_e": 0.07, "binding_energy_eV": {"r²SCAN+rVV10": -2.19, "rev-vdW-DF2": -1.83, "optB88-vdW": -2.14, "HSE06-D3(BJ)": -2.18, "ωB97M-V": -2.24, "spread": "0.41 eV (19%)"}, "vibrations": "calculated", "desorption": {"log10_rate_constant_per_second": {"r²SCAN+rVV10": [-2.5, 2.2, 5.5], "rev-vdW-DF2": [1.7, 5.7, 8.3], "optB88-vdW": [-1.9, 2.7, 5.9], "HSE06-D3(BJ)": [-2.4, 2.3, 5.5], "ωB97M-V": [-3.2, 1.7, 5.0], "spread": [4.9, 4.0, 3.3]}}}, "fastest_reaction_by_r²SCAN+rVV10_at_250_C": {"equation": "O–H* + Hf(NMe₂)₄ → O–Hf(NMe₂)₃* + HNMe₂", "doubts": ["Some of these results are doubtful; see the notes after them."], "sort": "exchange of its NMe₂ with the face's O–H", "lengths_at_its_top_Å": {"O–H, parting": 1.1, "H–N, forming": 1.5, "Hf–O, forming": 2.56}, "barrier_eV": {"r²SCAN+rVV10": 0.13, "rev-vdW-DF2": 0.16, "optB88-vdW": 0.12, "HSE06-D3(BJ)": 0.13, "ωB97M-V": 0.11, "spread": "0.05 eV (38%)"}, "desorption_barrier_of_the_by_product_eV": {"r²SCAN+rVV10": 1.08, "rev-vdW-DF2": 0.94, "optB88-vdW": 1.08, "HSE06-D3(BJ)": 0.92, "ωB97M-V": 1.17, "spread": "0.25 eV (23%)"}, "vibrations": "calculated and estimated", "notes_on_the_results": {"doubts": ["Another proposed path, which might be lower, came to nothing in DFT."]}}, "log10_rate_of_the_fastest_reaction_per_site_per_second": {"r²SCAN+rVV10": [4.1, 4.1, 4.0], "rev-vdW-DF2": [4.1, 4.1, 3.9], "optB88-vdW": [4.1, 4.1, 4.0], "HSE06-D3(BJ)": [4.1, 4.1, 4.0], "ωB97M-V": [4.1, 4.1, 4.0], "spread": [0.0, 0.0, 0.1]}, "other_reactions": [{"equation": "Hf(NMe₂)₄ → HfC₈H₂₄N₄(H)*, with what it took from the face in brackets", "no_result": "DFT followed it, but its top, its product or its rate was unsound, so its values are left out. As calculated it wasn't clearly faster than those that are given, though it might be."}, {"equation": "Hf(NMe₂)₄ → Hf(NMe₂)₃* + NMe₂*", "no_result": "DFT followed it, but its top, its product or its rate was unsound, so its values are left out. As calculated it wasn't clearly faster than those that are given, though it might be."}], "notes_on_the_results": {"doubts": ["The face has rearranged under the bound molecule, in that 1 of its Hf–O bonds parted. The binding includes that, and no barrier to it was searched for."]}}}, "inhibitor_on_the_clean_surfaces": {"Pt(111)": {"cell": "1.07 nm², 64 atoms before the gas, 3×3 k-points and 570 eV", "doubts": ["Some of these results are doubtful; see the notes after them."], "whole_molecule": {"held_by": "5 bonds between its C and the face's Pt and 1 bond between its N and the face's Pt", "shortest_distances_Å": {"its C to the face's Pt": 2.15, "its N to the face's Pt": 2.13}, "its_most_stretched_bond": "C–C, by 6%", "bader_charge_of_the_bound_molecule_e": -0.02, "binding_energy_eV": {"r²SCAN+rVV10": -2.09, "rev-vdW-DF2": -1.61, "optB88-vdW": -1.42, "spread": "0.67 eV (32%)"}, "vibrations": "calculated", "desorption": {"log10_prefactor_per_second_at_250_C": 19.1, "log10_rate_constant_per_second": {"r²SCAN+rVV10": [-5.3, -0.6, 2.6], "rev-vdW-DF2": [0.5, 4.1, 6.5], "optB88-vdW": [2.8, 5.9, 8.0], "spread": [8.1, 6.5, 5.4]}}}, "fastest_reaction_by_r²SCAN+rVV10_at_250_C": {"equation": "pyridine → C₅H₄N* + H*, by C–H scission", "doubts": ["Some of these results are doubtful; see the notes after them."], "sort": "scission of one of its C–H bonds", "lengths_at_its_top_Å": {"C–H, parting": 1.29}, "bader_charge_of_the_gas's_atoms_at_its_end_e": 0.04, "barrier_eV": {"r²SCAN+rVV10": 1.06, "rev-vdW-DF2": 0.85, "optB88-vdW": 0.71, "spread": "0.35 eV (33%)"}, "top_eV": {"r²SCAN+rVV10": -1.03, "rev-vdW-DF2": -0.76, "optB88-vdW": -0.71, "spread": "0.32 eV (31%)"}, "reaction_energy_eV": {"r²SCAN+rVV10": -2.01, "rev-vdW-DF2": -1.65, "optB88-vdW": -1.62, "spread": "0.39 eV (19%)"}, "vibrations": "calculated", "log10_prefactor_per_second_at_250_C": 14.4, "notes_on_the_results": {"doubts": ["By r²SCAN+rVV10 at 250 °C its H could return within a second, so its rate holds only if that H is carried off."]}}, "log10_rate_of_the_fastest_reaction_per_site_per_second": {"r²SCAN+rVV10": [2.8, 4.9, 5.3], "rev-vdW-DF2": [5.1, 5.4, 5.4], "optB88-vdW": [5.4, 5.4, 5.4], "spread": [2.6, 0.5, 0.1]}, "notes_on_the_results": {"doubts": ["The program warned of the electronic state or energy of the bound molecule (unconfirmed nonmagnetic state)."]}}, "HfO₂": {"cell": "1.19 nm², 105 atoms before the gas, 1×1 k-points and 540 eV", "whole_molecule": {"held_by": "1 bond between its N and the face's Hf", "shortest_distances_Å": {"its N to the face's Hf": 2.52}, "bader_charge_of_the_bound_molecule_e": 0.04, "binding_energy_eV": {"r²SCAN+rVV10": -1.37, "rev-vdW-DF2": -1.19, "optB88-vdW": -1.4, "HSE06-D3(BJ)": -1.48, "ωB97M-V": -1.47, "spread": "0.29 eV (21%)"}, "vibrations": "calculated", "desorption": {"log10_prefactor_per_second_at_250_C": 17.0, "log10_rate_constant_per_second": {"r²SCAN+rVV10": [2.2, 5.1, 7.0], "rev-vdW-DF2": [4.3, 6.8, 8.4], "optB88-vdW": [1.8, 4.7, 6.7], "HSE06-D3(BJ)": [0.9, 4.0, 6.1], "ωB97M-V": [1.0, 4.1, 6.2], "spread": [3.4, 2.8, 2.3]}}}, "reactions": "None was found, of the sorts that are searched."}}, "inhibitor_layers": {"Pt(111)": {"form": "a layer of C₅H₄N from pyridine, held by C–Pt and N–Pt bonds (pyridine → C₅H₄N* + ½ H₂)", "molecules_in_the_cell": 7, "molecules_per_nm2": 4.2, "height_Å": 5.3, "bonds_to_the_face": {"C–Pt": {"for_each_molecule": 1.1, "mean_Å": 2.0}, "N–Pt": {"for_each_molecule": 1.0, "mean_Å": 2.05}}, "share_of_the_face_hidden_from_above": 0.87, "widest_opening_from_above_Å": 1.8, "widest_opening_with_one_missing_Å": 3.1, "energy_of_adding_the_first_eV": {"r²SCAN+rVV10": -1.65, "rev-vdW-DF2": -1.4, "optB88-vdW": -1.38, "spread": "0.27 eV (16%)"}, "loss_by_H₂O": {"equation": "C₅H₄N* + H₂O → pyridine + OH*", "doubts": ["Some of these results are doubtful; see the notes after them."], "top_eV": {"r²SCAN+rVV10": 1.32, "rev-vdW-DF2": 1.41, "optB88-vdW": 1.42, "spread": "0.10 eV (8%)"}, "reaction_energy_with_the_by_product_in_the_gas_eV": {"r²SCAN+rVV10": 1.62, "rev-vdW-DF2": 1.46, "optB88-vdW": 1.45, "spread": "0.17 eV (10%)"}, "vibrations": "calculated", "log10_rate_per_molecule_per_second": {"r²SCAN+rVV10": [-13.1, -10.2, -8.3], "rev-vdW-DF2": [-14.2, -11.1, -9.0], "optB88-vdW": [-14.2, -11.1, -9.0], "spread": [1.1, 0.9, 0.7]}, "notes_on_the_results": {"doubts": ["The layer is crowded, in that its weakest molecule gains 0.6 eV less than a lone one in r²SCAN+rVV10. Any one molecule's loss can relieve that, so a fast loss may only thin the layer."]}}}, "HfO₂": {"form": "a layer of whole pyridine molecules (pyridine → pyridine*)", "doubts": ["Some of these results are doubtful; see the notes after them."], "molecules_in_the_cell": 2, "molecules_per_nm2": 1.7, "height_Å": 3.2, "bonds_to_the_face": {"N–Hf": {"for_each_molecule": 1.0, "mean_Å": 2.47}}, "share_of_the_face_hidden_from_above": 0.38, "widest_opening_from_above_Å": 7.4, "widest_opening_with_one_missing_Å": 9.1, "face's_protons_left_in_the_cell": {"O–H": 8}, "energy_of_adding_the_first_eV": {"r²SCAN+rVV10": -1.37, "rev-vdW-DF2": -1.19, "optB88-vdW": -1.4, "HSE06-D3(BJ)": -1.48, "ωB97M-V": -1.47, "spread": "0.29 eV (21%)"}, "notes_on_the_results": {"doubts": ["By r²SCAN+rVV10 this form wouldn't be taken up in 100 s at 100 Pa and then stay for a second, between 100 and 300 °C, so the layer may not form.", "The layer that we call full hides 38% of the face, not counting the face's own groups, and has an opening 7.4 Å wide. One more molecule can be added, and only our criterion on its energy stops the layer there."]}}}, "precursor_on_a_full_layer": {"Pt(111)": {"cell": "1.67 nm², with 170 atoms in the slab and its layer, 2×2 k-points and a cutoff of 570 eV", "whole_molecule": {"held_by": "no bond or hydrogen bond, going by distances", "shortest_distances_Å": {"its Hf to an inhibitor's H": 3.09}, "height_of_its_Hf_above_the_undisturbed_layer's_highest_heavy_atom_Å": 3.5, "bader_charge_of_the_bound_molecule_e": 0.02, "binding_energy_eV": {"r²SCAN+rVV10": -0.71, "rev-vdW-DF2": -0.58, "optB88-vdW": -0.87, "spread": "0.29 eV (41%)"}, "vibrations": "estimated", "desorption": {"log10_rate_constant_per_second": {"r²SCAN+rVV10": [12.0, "at once", "at once"], "rev-vdW-DF2": ["at once", "at once", "at once"], "optB88-vdW": [10.1, 11.8, 13.0]}}}, "fastest_reaction_by_r²SCAN+rVV10_at_250_C": {"equation": "Hf(NMe₂)₄ → C₈H₂₃HfN₄* + H*, by C–H scission", "doubts": ["Some of these results are doubtful; see the notes after them."], "sort": "scission of one of its C–H bonds", "reaction_energy_eV": {"r²SCAN+rVV10": 0.74, "rev-vdW-DF2": 1.03, "optB88-vdW": 0.68, "spread": "0.35 eV (47%)"}, "vibrations": "estimated", "notes_on_the_results": {"doubts": ["Its energy rises all the way to its products, with no transition state. By r²SCAN+rVV10 at 250 °C its H could return within a second, so its rate holds only if that H is carried off.", "Its product has a HfC₈H₂₃N₄ with no bond to the face or the layer. Whether that would stay wasn't calculated.", "The search moved inhibitors by up to 2.0 Å across the face, and the energies include that. No barrier to those moves was calculated, so the layer may block more than this shows."]}}, "log10_rate_of_the_fastest_reaction_per_site_per_second": {"r²SCAN+rVV10": [-12.1, -10.5, -9.4], "rev-vdW-DF2": [-15.6, -13.3, -11.8], "optB88-vdW": [-11.4, -10.0, -9.0], "spread": [4.2, 3.3, 2.8]}}, "HfO₂": "It wasn't calculated, since this layer isn't shown to stay at any of these temperatures, by any of the methods."}, "precursor_on_a_layer_with_one_molecule_missing": {"Pt(111)": {"cell": "1.67 nm², with 160 atoms in the slab and its layer, 2×2 k-points and a cutoff of 570 eV", "not_searched": ["The products of an attack at the N that anchors the inhibitor, with a ligand going to the face's Pt didn't keep their bonds as DFT relaxed them."], "whole_molecule": {"held_by": "no bond or hydrogen bond, going by distances", "shortest_distances_Å": {"its Hf to an inhibitor's H": 3.11}, "height_of_its_Hf_above_the_undisturbed_layer's_highest_heavy_atom_Å": 1.5, "bader_charge_of_the_bound_molecule_e": -0.02, "binding_energy_eV": {"r²SCAN+rVV10": -0.98, "rev-vdW-DF2": -0.67, "optB88-vdW": -1.07, "spread": "0.40 eV (41%)"}, "vibrations": "estimated", "desorption": {"log10_prefactor_per_second_at_250_C": 19.1, "log10_rate_constant_per_second": {"r²SCAN+rVV10": [8.8, 10.8, 12.1], "rev-vdW-DF2": [12.4, "at once", "at once"], "optB88-vdW": [7.6, 9.9, 11.3], "spread": [4.8, null, null]}}}, "fastest_reaction_by_r²SCAN+rVV10_at_250_C": {"equation": "Hf(NMe₂)₄ → C₈H₂₃HfN₄* + H*, by C–H scission", "doubts": ["Some of these results are doubtful; see the notes after them."], "sort": "scission of one of its C–H bonds", "lengths_at_its_top_Å": {"C–H, parting": 1.6}, "barrier_eV": {"r²SCAN+rVV10": 0.95, "rev-vdW-DF2": 0.98, "optB88-vdW": 1.12, "spread": "0.17 eV (18%)"}, "top_eV": {"r²SCAN+rVV10": -0.03, "rev-vdW-DF2": 0.31, "optB88-vdW": 0.04, "spread": "0.34 eV"}, "reaction_energy_eV": {"r²SCAN+rVV10": -0.84, "rev-vdW-DF2": -0.37, "optB88-vdW": -0.71, "spread": "0.47 eV (56%)"}, "vibrations": "estimated", "log10_prefactor_per_second_at_250_C": 11.1, "notes_on_the_results": {"doubts": ["By r²SCAN+rVV10 at 250 °C its H could return within a second, so its rate holds only if that H is carried off."]}}, "log10_rate_of_the_fastest_reaction_per_site_per_second": {"r²SCAN+rVV10": [-3.2, -3.4, -3.5], "rev-vdW-DF2": [-7.3, -6.7, -6.3], "optB88-vdW": [-4.1, -4.1, -4.1], "spread": [4.1, 3.3, 2.8]}}, "HfO₂": "It wasn't calculated, since this layer isn't shown to stay at any of these temperatures, by any of the methods."}, "comparison": {"about": "These are calculated steps on ideal slabs, and no forecast of whether or where a film grows, even where the methods agree. A rule that we built on such steps called 22 of 50 published cases of selective deposition rightly (44%), where always saying “no selectivity” gets 25. What follows comes from the same states as the rates above. The precursor's uptake is how often an empty site gains it for at least a second. Where the bound molecule stays that long, every collision is assumed to count, less any that a calculated saddle before that state turns back. Otherwise it's the collisions times the chance of its likeliest reaction that leaves its central atom there. It has a range where a product can fall back or carry that atom off, or where the whole molecule, if it ignored its neighbours, would fill most sites but leaves within a second, as the further step that uses that state up takes a second or no time. Where r²SCAN+rVV10 has a by-product leave within that second, its calculated exit is the further step, and gives no range. By our own criterion the inhibitor stays where a lone molecule takes the layer's form within 100 s at 100 Pa, and then can't return to the gas within a second. A form that loses an H to a metal, or an acidic one to a bare metallic nitride's N or a metal's adsorbed O (whose hop to the metal is assumed), stays instead unless it's over 0.2 eV uphill in free energy, with that H adsorbed or gone as H₂ at 0.1 Pa, and always where we lack the H's energy. The layer is then taken to be complete, unless heat removes one of its molecules, or takes one over the top of a scission on a metal (other than a β hydrogen's), within a second, which may only thin it, and the precursor then has no rate. Nor has it where a form that wouldn't last crosses such a top, or loses one of two fragments other than H, sooner than it returns to the gas. Otherwise, where no form stays the surface is taken to be clean, though a few molecules may still break there, and where only another form does, whose layer wasn't calculated, the precursor has no rate. A layer is full by our own cut-off on what a further molecule gains, and a missing molecule's site is as it was before the inhibitor came. Further bonds, cross-links and reactions of a molecule's leftover ligands are left out, and only a few sorts of loss were searched. A form that has given off a by-product is assumed not to return, though on a hydroxylated oxide it might, by taking a neighbouring OH's proton.", "the_inhibitor's_fate": {"Pt(111)": {"note": "These leave out its decomposition, which has no calculated rate.", "r²SCAN+rVV10": ["stays unless it decomposes", "stays unless it decomposes", "stays unless it decomposes"], "rev-vdW-DF2": ["stays unless it decomposes", "stays unless it decomposes", "stays unless it decomposes"], "optB88-vdW": ["stays unless it decomposes", "stays unless it decomposes", "stays unless it decomposes"]}, "HfO₂": {"r²SCAN+rVV10": ["doesn't stay", "doesn't stay", "doesn't stay"], "rev-vdW-DF2": ["doesn't stay", "doesn't stay", "doesn't stay"], "optB88-vdW": ["doesn't stay", "doesn't stay", "doesn't stay"], "HSE06-D3(BJ)": ["doesn't stay", "doesn't stay", "doesn't stay"], "ωB97M-V": ["doesn't stay", "doesn't stay", "doesn't stay"]}}, "log10_of_the_precursor's_uptake_on_Pt(111)_over_that_on_HfO₂": {"without the inhibitor": {"r²SCAN+rVV10": [0.0, 0.0, 0.0], "rev-vdW-DF2": [0.0, 0.0, 0.2], "optB88-vdW": [0.0, 0.0, 0.0], "spread": [0.0, 0.0, 0.2]}}, "at_250_C": {"the inhibitor": "By r²SCAN+rVV10, on Pt(111) the inhibitor stays unless it decomposes, and on HfO₂ it doesn't stay. On Pt(111) no rate is given for the layer's loss by heat.", "without the inhibitor": "By r²SCAN+rVV10, on Pt(111) the precursor binds by 4.3 eV and stays, and is assumed to be taken up at every collision, which is an upper limit, as any barrier on its way in is left out. On HfO₂ the precursor is taken up by reacting (O–H* + Hf(NMe₂)₄ → O–Hf(NMe₂)₃* + HNMe₂), at about 10^4 s⁻¹. Its calculated uptake is within tenfold on the two by all 3 methods. It's over 1 s⁻¹ on both by all 3 methods."}}}